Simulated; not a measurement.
{"formula": "Zn2GeSiP4", "space_group": "I-4", "property": "point defect", "of": {"defect": "Ge vacancy"}, "method": {"name": "HSE06 supercell at one k-point, with the atoms held where r²SCAN left them after a search in PBEsol, and corrected for its size", "program": "VASP 6.6.1, with our DFT code for the band gap and the permittivities, and pydefect 0.10.1 for the correction"}, "notes": ["Charges from +2 to −4 were calculated, in a supercell of 48 atoms whose images lie 10.1 Å apart. There, at one mean-value k-point, away from Γ, VASP relaxed 46 defect structures with PBEsol, and then, with r²SCAN, the best at each charge that the defect held. A relaxation stops, often at its first step in the second functional, once it is predicted to gain under 4 meV more in the first or 8 meV in the second, and that gain is counted. One that runs out of steps may have up to 50 meV left. The size correction (after Kumagai and Oba) uses a static permittivity of 11.7 to 11.9 by axis.", "The remaining notes are on the crystal's structure and ground state.", "The gap in r²SCAN is typically 20 to 30% too narrow, by our tests."], "caution": "Some of these results are doubtful; see the notes after them.", "structure": {"cell": {"a": 5.413, "c": 10.595}, "sites": [["Zn", "2a", 0, 0, 0], ["Zn", "2c", 0, 0.5, 0.25], ["Ge", "2b", 0, 0, 0.5], ["Si", "2d", 0, 0.5, 0.75], ["P", "8g", 0.2395, 0.2563, 0.6277]], "relaxed_in": "r²SCAN", "starting_structure": "a calculated one from the Open Quantum Materials Database"}, "values": {"host_band_gap_eV": 1.89, "stable_charges": null, "transition_levels": [{"charges": "+2/+1", "above_valence_band_eV": 0.43, "below_conduction_band_eV": 1.45}, {"charges": "+1/0", "above_valence_band_eV": null, "below_conduction_band_eV": null}, {"charges": "0/-3", "above_valence_band_eV": 1.76, "below_conduction_band_eV": 0.13}]}, "ground_state": {"method": "r²SCAN", "program": "our DFT code", "energy_above_hull_meV_per_atom": 0, "magnetic_order": "none"}, "notes_on_the_results": {"notes": ["VASP then ran HSE06 on seven of the defect's structures and on the perfect cell, with the atoms held. Those are the states that were stable in r²SCAN or might become so, and the hybrid hasn't tested any other charge. The valence-band top is the perfect cell's highest level, moved by r²SCAN's step from its k-point to the true top, and the gap of 1.9 eV is HSE06's by our DFT code.", "A hybrid can put a charge's structures and spins in another order than r²SCAN does, and tends to favour bonds between anions. So any other one that r²SCAN had relaxed was to be repeated too, if by r²SCAN's differences of energy it would come within 0.2 eV of being stable in HSE06, or within 0.8 eV where it has more such bonds than r²SCAN's choice. That added three runs, at a charge of −2, but none of them changes the stable states.", "The level (+2/+1) lies 0.43 eV above the valence-band top and 1.45 eV below the conduction-band bottom. (0/−3) lies 1.76 eV above the valence-band top and 0.13 eV below the conduction-band bottom.", "At a charge of −3, with one unpaired electron and 64% of the atoms' spin on two P, its 4 nearest P (at first 2.33 Å away) move about 0.2 Å inwards. At a charge of 0, one P atom nearby moves 2.3 Å, into the empty site, and then has 3 P at 2.23 to 2.26 Å. At a charge of +1, with one unpaired electron and 46% of the atoms' spin on one Si, one P atom nearby moves 2.2 Å, into the empty site, and then has 3 P at 2.22 to 2.25 Å. At a charge of +2, one P atom nearby moves 2.2 Å, into the empty site, and then has 3 P at 2.24 Å.", "At a charge of −2 or above, the vacancy's holes can bond the anions around it in many ways. So further starting structures brought those anions together, or moved one towards the empty site. The most promising new structures, if any, were also relaxed in r²SCAN, and count where it finds them clearly lower. A still lower one isn't ruled out. That near the conduction-band bottom, and at so high a charge, (0/−3) may not lie in the gap at all, given the error of the correction for the cell's size.", "At a charge of 0, +1 and +2 it has in effect become P on Ge's site beside a vacancy of P. No barrier to that change was calculated, so a plain vacancy may persist, with other levels. Only the nearest neighbours are listed, so longer bonds may be left out.", "The closed shell at a charge of −4 didn't come out stable, but may be, since in r²SCAN the size correction and the valence-band top's move to HSE06's come to over two thirds of its level's height.", "Separate calculations, on this crystal or similar ones, suggest that, at a charge of +2, +1, 0, −1 or −4, the vacancy may have a lower structure than this search found. So the values that this is estimated to change most aren't given, and others may be off by some tenths of an eV. The other values and notes are for the structures that were found, which may persist behind a barrier that wasn't calculated."], "on_the_method": {"known_error": "This sort of defect wasn't checked systematically, but donors' levels deeper than 0.1 eV were 0.3 eV from measured ones on average, and anion vacancies' 0.5 eV."}}, "run_times": {"this_property": ["Our DFT code, r²SCAN single point (8 atoms, 75 k-points): 7 s on 4 vCPUs (AMD EPYC).", "Our DFT code, HSE06 single point with band energies, 2 runs (8 atoms, 5×5×5 k-mesh): 62 s (bands at 1 k-point) and 91 s (bands at 3 k-points) on 16 vCPUs (AMD EPYC).", "Our DFT code, r²SCAN single point with band energies (8 atoms, 128 k-points, bands at 4 k-points): 10 s on 4 vCPUs (AMD EPYC).", "Our DFT code, r²SCAN DFPT Γ-point phonons, permittivity and Born charges with their ground state (8 atoms, 5×5×5 k-mesh, further k-points of its own for the field's response): 27 s on 16 vCPUs (AMD EPYC).", "pydefect, finite-size charge corrections, 52 runs: 1 to 3 s each on 4 vCPUs, summing to 1.8 min.", "Its runs, timed or not, include those on the perfect crystal, and the semilocal search for the defect's structures."]}}